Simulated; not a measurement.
{"material": "amorphous SiO₂/largely crystalline HfO₂ with an oxide layer of 75% Ti and 25% Yb", "family": "dipole layers between amorphous silica and largely crystalline hafnia", "design": {"dopant": "Ti", "codopant": "Yb", "share": 25}, "added_cations_1e14_per_cm2": {"Ti": 5.44, "Yb": 1.81}, "method": "Learned potentials made this structure. NEP89 quenched the two films, and PET-MAD relaxed them, and then, with every mass set to 25 u, melted the middle of the stack at 5000 K, held it at 3200 K for 4.5 ps, cooled it to 1400 K in 9 ps and then to 100 K, and relaxed it. r²SCAN in VASP at 420 eV (PAW, Γ point, dipole correction) then relaxed it for up to 12 steps, towards 0.12 eV/Å. Atoms tagged 0 stayed where the potentials put them, and those tagged 2 moved as one body. A threshold shift is the vacuum step of a blank, which is the same stack with a layer of HfO₂, less this stack's. The learned potential is poor for open 4f shells, so it melted Lu in place of Yb, and only the DFT relaxation tells the two apart. There Yb is trivalent, with its 4f electrons held in the core, so their levels are left out of the gap. Our DFT code has no PAW file of Eu, Gd or Yb with 4f in the core, so VASP calculated these cells. The undoped ones are our DFT code's.", "check_against_measurements": "This method missed its check: for six elements, differences between mean shifts were 0.32 V off, where 0.25 was allowed and predicting no change gives 0.44. That supports a large change's direction, and not its size. The other quantities are unchecked. Measured with Ti alone, in other stacks: about +0.25 V for 1 nm of its oxide (Maeng et al., Applied Physics Letters 96, 082905, 2010). No measured shift was compared for Yb.", "limits": "There is no silicon channel, gate metal or fixed charge, and the layer was put at the interface by hand. The potentials have no explicit long-range electrostatics. PET-MAD's energies favour large dipoles more than r²SCAN's do, so it probably exaggerates differences between layers. The slab's free faces can set its gap. The melt's height is fixed by an assumed volume for each oxide, which the added thickness mostly repeats.", "note": "This is one small glass. Its step scatters from glass to glass by 0.6 to 1.2 V, depending on the layer, so only the mean of many is a prediction. A state's shares are of its weight inside VASP's PAW spheres, and another division would give other shares.", "zero_of_the_shifts": "The blank only adds HfO₂ to HfO₂, which should shift nothing, yet its vacuum step lies 0.26 ± 0.05 V from that of the stack with no layer, for an unknown cause. So the zero of these shifts is unsure by about that much, and those from the blank were mostly more negative than the measured ones. This layer's mean shift is negative from the blank and positive from the stack with no layer, so the calculation doesn't show which way it moves a threshold.", "threshold_shift_of_all_cells_V": {"mean": -0.087, "standard_error": 0.07, "cells": 126, "mean_from_the_stack_with_no_layer": 0.182}, "r2SCAN": {"vacuum_step_hafnia_less_silica_eV": -0.864, "slab_gap_eV": 2.956, "highest_filled_state_shares": {"Si": 0.0, "O": 0.95, "Hf": 0.05, "Ti": 0.0, "Yb": 0.0}, "lowest_empty_state_shares": {"Si": 0.01, "O": 0.1, "Hf": 0.0, "Ti": 0.89, "Yb": 0.0}, "threshold_shift_V": -0.384, "largest_force_left_eV_per_angstrom": 0.102, "dopants": {"Ti": {"effective_coordination_number": 4.44, "oxygen_bond_angstrom": 1.881, "share_of_its_oxygens_on_Si": 0.48, "share_of_its_oxygens_on_Hf": 0.35}, "Yb": {"effective_coordination_number": 5.3, "oxygen_bond_angstrom": 2.184, "share_of_its_oxygens_on_Si": 0.11, "share_of_its_oxygens_on_Hf": 0.56}}, "Si_O_Si_bridges": 42, "oxygens_on_one_Si": 12, "O_O_bonds": 0}, "structure_from_the_learned_potentials": {"cell_angstrom": [10.5, 10.5, 29.0], "elements": "Si O O O O O O Si O Si O O Si O Si Si O O O O O O O Si O Si Si Si O Si O O Si O Si O O O Si Si O O O O O O Si Si O O O O O O Si Si O O O O O Si Si O O O O Si O Si O Si Hf O O Hf O O Hf Hf Hf O O Hf O O Hf O O O O O O Hf Hf O O Hf O O O O O O O O Hf O O Hf O O Hf Hf O O Hf O O O O O O Hf O Hf O O O Hf O O O Hf Hf Hf Hf O O O O O Hf Hf Ti Ti O O Ti O O O O O O Yb Ti O Ti O O Ti O Yb O O O", "tags": "11101010101011101001100101010110001111101001011000011100110100110100000121111222111222112121221211121112111222122122121122212111121221212121222211111111111111111111111", "positions_angstrom": [[7.682, 3.971, 12.003], [2.46, 10.398, 11.103], [4.049, 6.073, 13.073], [4.388, 4.452, 6.181], [0.261, 9.127, 11.651], [7.135, 4.186, 6.114], [2.61, 2.38, 11.898], [8.097, 5.47, 6.49], [6.181, 4.192, 12.571], [2.338, 1.19, 5.926], [6.518, 1.251, 9.929], [5.652, 2.505, 7.559], [5.813, 7.688, 9.737], [7.719, 4.211, 10.396], [9.431, 1.775, 13.051], [0.326, 8.301, 8.551], [9.083, 0.327, 13.653], [5.387, 7.601, 8.159], [7.51, 8.94, 7.092], [4.714, 7.74, 16.113], [2.491, 7.853, 11.9], [2.685, 3.723, 7.894], [7.8, 0.941, 7.683], [1.111, 2.8, 11.393], [9.202, 10.196, 5.537], [6.16, 7.614, 15.468], [0.176, 9.542, 5.868], [10.301, 5.351, 12.785], [9.549, 5.746, 5.789], [3.358, 1.211, 11.07], [10.38, 6.542, 11.681], [5.148, 8.707, 5.897], [6.307, 1.23, 8.33], [0.181, 9.492, 7.483], [1.746, 8.981, 11.037], [4.693, 7.171, 10.768], [9.584, 8.097, 9.612], [4.778, 0.724, 11.706], [7.335, 5.246, 9.213], [5.132, 10.328, 6.154], [10.049, 6.282, 17.476], [1.743, 5.409, 5.954], [5.978, 4.854, 8.395], [0.712, 4.197, 12.066], [0.517, 6.892, 7.761], [3.52, 1.753, 9.545], [4.017, 7.459, 12.226], [0.481, 6.482, 6.187], [0.49, 7.967, 5.401], [2.345, 2.781, 5.468], [3.814, 0.568, 5.608], [6.125, 9.223, 10.174], [1.639, 8.563, 9.469], [0.068, 1.684, 11.918], [2.765, 4.144, 6.323], [6.256, 7.944, 6.829], [7.104, 6.705, 9.887], [6.881, 10.369, 12.435], [8.501, 5.274, 8.065], [9.591, 8.573, 14.86], [6.557, 0.323, 5.491], [7.849, 10.387, 6.422], [6.167, 0.095, 11.016], [8.416, 8.188, 12.164], [1.267, 0.123, 5.296], [1.122, 2.7, 9.751], [5.297, 0.058, 7.779], [2.272, 2.344, 8.639], [1.971, 1.234, 7.509], [5.749, 4.013, 7.005], [7.004, 6.656, 6.21], [9.714, 7.944, 11.242], [10.002, 2.184, 23.269], [4.298, 9.323, 18.029], [1.673, 2.103, 18.072], [0.562, 8.983, 16.221], [9.796, 7.423, 19.774], [3.604, 3.933, 23.695], [2.162, 7.432, 22.173], [4.753, 5.681, 23.261], [3.005, 3.989, 18.095], [7.172, 9.185, 18.146], [4.621, 3.671, 19.358], [10.0, 5.683, 23.277], [6.002, 5.682, 21.676], [6.044, 0.431, 23.643], [0.453, 2.349, 19.658], [2.006, 5.812, 18.124], [8.852, 7.434, 23.704], [1.831, 9.157, 17.983], [8.856, 0.44, 23.703], [1.968, 0.32, 20.021], [8.853, 3.932, 23.699], [4.751, 9.179, 23.267], [0.592, 9.1, 19.611], [0.752, 9.177, 21.692], [1.416, 0.13, 15.763], [0.525, 5.77, 19.526], [7.198, 0.434, 20.057], [0.795, 3.935, 23.642], [7.226, 5.57, 18.162], [8.61, 4.408, 16.03], [7.113, 7.422, 20.002], [3.28, 9.18, 21.879], [4.435, 5.49, 17.69], [1.76, 7.326, 16.047], [3.493, 7.401, 17.692], [8.531, 2.184, 21.88], [0.796, 0.433, 23.642], [7.417, 7.434, 22.17], [9.918, 0.549, 19.632], [3.604, 7.431, 23.694], [10.003, 9.183, 23.279], [5.739, 5.505, 19.507], [8.53, 9.186, 21.892], [3.276, 5.682, 21.878], [8.419, 0.328, 18.322], [0.759, 2.182, 21.686], [1.989, 3.938, 19.955], [4.659, 7.332, 19.439], [0.75, 5.686, 21.69], [3.283, 2.18, 21.885], [6.045, 3.938, 23.642], [6.053, 2.219, 19.556], [3.605, 0.43, 23.698], [5.7, 9.172, 19.543], [9.491, 1.382, 16.92], [4.658, 0.667, 19.583], [6.66, 8.947, 14.651], [7.418, 0.434, 22.175], [1.821, 7.496, 20.081], [8.529, 5.685, 21.889], [6.044, 7.428, 23.638], [8.329, 7.413, 18.314], [7.415, 3.935, 22.17], [3.104, 0.426, 18.316], [4.751, 2.182, 23.274], [6.191, 6.129, 14.714], [6.005, 2.188, 21.691], [1.597, 4.109, 16.334], [0.794, 7.434, 23.651], [6.005, 9.178, 21.685], [2.166, 3.931, 22.169], [2.167, 0.43, 22.171], [0.738, 5.738, 16.13], [7.122, 5.2, 16.311], [7.04, 3.908, 20.128], [3.999, 0.674, 14.458], [4.758, 2.139, 15.386], [7.454, 7.212, 16.382], [9.984, 4.005, 19.409], [9.708, 9.118, 17.813], [0.255, 5.67, 14.31], [8.724, 4.924, 12.784], [3.968, 3.461, 14.376], [7.956, 2.364, 15.756], [5.386, 10.293, 13.742], [6.341, 1.172, 14.886], [8.376, 9.184, 13.695], [7.09, 1.838, 17.831], [3.952, 2.062, 17.062], [5.079, 4.803, 13.857], [6.114, 3.705, 15.694], [0.769, 2.085, 15.961], [8.106, 2.451, 12.382], [9.845, 2.564, 14.401], [4.668, 8.711, 13.025]]}, "structure_after_r2SCAN": {"cell_angstrom": [10.5, 10.5, 29.0], "elements": "Si O O O O O O Si O Si O O Si O Si Si O O O O O O O Si O Si Si Si O Si O O Si O Si O O O Si Si O O O O O O Si Si O O O O O O Si Si O O O O O Si Si O O O O Si O Si O Si Hf O O Hf O O Hf Hf Hf O O Hf O O Hf O O O O O O Hf Hf O O Hf O O O O O O O O Hf O O Hf O O Hf Hf O O Hf O O O O O O Hf O Hf O O O Hf O O O Hf Hf Hf Hf O O O O O Hf Hf Ti Ti O O Ti O O O O O O Yb Ti O Ti O O Ti O Yb O O O", "tags": "11101010101011101001100101010110001111101001011000011100110100110100000121111222111222112121221211121112111222122122121122212111121221212121222211111111111111111111111", "positions_angstrom": [[7.605, 3.935, 11.918], [2.388, 10.395, 11.15], [3.935, 6.018, 12.995], [4.388, 4.452, 6.181], [0.166, 9.102, 11.644], [7.135, 4.186, 6.114], [2.533, 2.384, 11.87], [8.097, 5.47, 6.49], [6.075, 4.146, 12.396], [2.338, 1.19, 5.926], [6.495, 1.259, 9.926], [5.652, 2.505, 7.559], [5.769, 7.674, 9.739], [7.735, 4.171, 10.323], [9.356, 1.758, 12.931], [0.326, 8.301, 8.551], [9.021, 0.338, 13.591], [5.387, 7.601, 8.159], [7.51, 8.94, 7.092], [4.671, 7.669, 15.954], [2.397, 7.841, 11.922], [2.685, 3.723, 7.894], [7.8, 0.941, 7.683], [1.043, 2.793, 11.33], [9.202, 10.196, 5.537], [6.101, 7.594, 15.277], [0.176, 9.542, 5.868], [10.193, 5.334, 12.684], [9.549, 5.746, 5.789], [3.293, 1.199, 11.078], [10.258, 6.515, 11.571], [5.148, 8.707, 5.897], [6.307, 1.23, 8.33], [0.181, 9.492, 7.483], [1.67, 8.981, 11.068], [4.601, 7.166, 10.716], [9.537, 8.128, 9.548], [4.728, 0.709, 11.686], [7.331, 5.251, 9.203], [5.132, 10.328, 6.154], [9.948, 6.26, 17.259], [1.743, 5.409, 5.954], [5.978, 4.854, 8.395], [0.61, 4.184, 11.978], [0.517, 6.892, 7.761], [3.494, 1.728, 9.554], [3.927, 7.415, 12.182], [0.481, 6.482, 6.187], [0.49, 7.967, 5.401], [2.345, 2.781, 5.468], [3.814, 0.568, 5.608], [6.061, 9.219, 10.146], [1.61, 8.572, 9.495], [-0.005, 1.655, 11.803], [2.765, 4.144, 6.323], [6.256, 7.944, 6.829], [7.064, 6.69, 9.908], [6.839, 10.357, 12.383], [8.501, 5.274, 8.065], [9.512, 8.522, 14.681], [6.557, 0.323, 5.491], [7.849, 10.387, 6.422], [6.12, 0.088, 10.979], [8.29, 8.18, 12.04], [1.267, 0.123, 5.296], [1.088, 2.704, 9.696], [5.297, 0.058, 7.779], [2.272, 2.344, 8.639], [1.971, 1.234, 7.509], [5.749, 4.013, 7.005], [7.004, 6.656, 6.21], [9.619, 7.936, 11.17], [9.854, 2.161, 22.979], [4.154, 9.284, 17.802], [1.549, 2.055, 17.828], [0.488, 8.975, 16.002], [9.672, 7.398, 19.527], [3.456, 3.91, 23.405], [2.013, 7.409, 21.884], [4.604, 5.658, 22.971], [2.876, 3.955, 17.868], [7.044, 9.161, 17.872], [4.5, 3.637, 19.105], [9.852, 5.661, 22.987], [5.854, 5.659, 21.386], [5.896, 0.408, 23.353], [0.32, 2.309, 19.39], [1.87, 5.774, 17.868], [8.704, 7.412, 23.414], [1.693, 9.192, 17.743], [8.707, 0.417, 23.413], [1.827, 0.312, 19.767], [8.705, 3.909, 23.409], [4.603, 9.156, 22.977], [0.453, 9.075, 19.348], [0.603, 9.154, 21.402], [1.302, 0.111, 15.484], [0.383, 5.742, 19.262], [7.069, 0.41, 19.778], [0.647, 3.912, 23.352], [7.082, 5.597, 17.919], [8.528, 4.346, 15.877], [6.994, 7.434, 19.743], [3.131, 9.157, 21.59], [4.285, 5.459, 17.48], [1.711, 7.344, 15.858], [3.378, 7.364, 17.482], [8.383, 2.162, 21.59], [0.647, 0.411, 23.352], [7.269, 7.411, 21.88], [9.782, 0.525, 19.374], [3.456, 7.409, 23.404], [9.854, 9.16, 22.989], [5.598, 5.463, 19.246], [8.382, 9.163, 21.602], [3.128, 5.659, 21.588], [8.294, 0.292, 18.069], [0.61, 2.16, 21.396], [1.853, 3.904, 19.695], [4.554, 7.302, 19.193], [0.602, 5.664, 21.4], [3.134, 2.158, 21.595], [5.897, 3.916, 23.352], [5.92, 2.19, 19.29], [3.456, 0.407, 23.408], [5.58, 9.147, 19.275], [9.384, 1.348, 16.695], [4.542, 0.634, 19.325], [6.592, 8.986, 14.563], [7.27, 0.412, 21.885], [1.694, 7.476, 19.785], [8.381, 5.662, 21.599], [5.896, 7.405, 23.348], [8.21, 7.411, 18.083], [7.267, 3.912, 21.88], [2.983, 0.403, 18.102], [4.602, 2.159, 22.984], [6.153, 6.142, 14.467], [5.856, 2.165, 21.401], [1.56, 4.066, 16.11], [0.646, 7.411, 23.362], [5.857, 9.155, 21.395], [2.018, 3.909, 21.879], [2.019, 0.408, 21.881], [0.708, 5.734, 15.978], [7.058, 5.202, 16.074], [6.906, 3.877, 19.839], [3.863, 0.618, 14.354], [4.618, 2.116, 15.205], [7.436, 7.188, 16.137], [9.878, 3.972, 19.108], [9.586, 9.091, 17.574], [0.173, 5.681, 14.184], [8.618, 4.898, 12.723], [3.837, 3.414, 14.181], [7.847, 2.342, 15.563], [5.293, 10.271, 13.643], [6.213, 1.189, 14.686], [8.284, 9.188, 13.57], [6.966, 1.802, 17.568], [3.84, 2.057, 16.893], [5.006, 4.744, 13.727], [5.994, 3.739, 15.438], [0.674, 2.055, 15.757], [8.014, 2.409, 12.278], [9.758, 2.611, 14.238], [4.628, 8.647, 12.962]]}, "run_times": ["melt and quench of 2 cells with the learned potential PET-MAD, 64 runs (167 atoms): 2,597 to 5,814 s each on 4 vCPUs (AMD EPYC, Intel Xeon).", "r²SCAN relaxation in VASP, 128 runs (167 atoms): 1,083 to 16,173 s each on 16 vCPUs (AMD EPYC, Intel Xeon).", "HSE06 single point in VASP, 4 runs (167 atoms): 1,856 to 2,210 s each on 16 vCPUs (AMD EPYC, Intel Xeon)."]}